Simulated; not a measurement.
{"material": "amorphous Si₅₅H₃₁N₁₄ at 1.885 g/cm³", "family": "covalent amorphous films", "design": {"base": "Si", "second": "N", "second_percent": 14, "third": "H", "third_percent": 31, "fourth": null, "fourth_percent": 0, "packing": 82}, "nominal_atomic_percent": {"H": 31.0, "N": 14.0, "Si": 55.0}, "method": "One cell of this glass, which learned potentials quenched from the melt and DFT then relaxed. One cell's values scatter about the glass's. Springs hindered gas molecules from forming while it was hot, and where there is Si they also hinder any O from bonding to C or H. The density is an input. So fast a quench leaves far more dangling bonds than a real film has, and the composition may really crystallise or unmix. VASP then calculated the cells in r²SCAN+rVV10 at one k-point, without spin. A cell counts as relaxed if no force is over 0.15 eV/Å. A learned potential proposes how the ions follow a strain or a field, and directions in which it slides are pinned. That can leave one cell's modulus a fifth too high. The moduli are Voigt's averages, an upper bound. Neighbours are counted within 0.4 Å of the sum of their covalent radii but not across four-membered rings, and their means are over the atoms other than hydrogen. The mean bond length averages each kind of bond's median, and leaves out bonds to hydrogen. The formation energy is from the elements' crystals and molecules, whose runs had their own cutoff and k-meshes, with no correction. The electrons' responses are plain r²SCAN's. The spectrum is of independent electrons on a finer mesh, with the empty bands raised by HSE06's shift. The index is at 633 nm, from ε∞ in a finite field, with that spectrum's dispersion. A defect's absorption can pull a cell's index below √ε∞.", "check_against_measurements": {"summary": "Against measurements on deposited films, at their measured densities, this method's mean error, and its root-mean-square error in a change, were: Young's modulus 15% high and 31% (9 cases, and 4 with no value); index 31% high and 76% (10 cases, and 7 with no value); dielectric constant κ 4% low and 23% (13 cases, and 1 with no value). Over amorphous materials of all sorts, they were 1% high and 2% for 50 bond lengths, and 1% high and 13% for 53 coordination numbers. The index did no better than predicting no change. No formation energy or thermal conductivity was compared.", "properties": {"Young's modulus": {"bar": "missed, with an error in a change of 31%, against a bar of 22% and 143% for predicting no change", "least_change_taken_as_resolved": "37%"}, "dielectric constant κ": {"bar": "missed, with an error in a change of 23%, against a bar of 15% and 40% for predicting no change", "least_change_taken_as_resolved": "27%"}, "mean bond length": {"bar": "missed, with an error in a change of 2.7% among films, against a bar of 2% and 22% for predicting no change", "least_change_taken_as_resolved": "4%"}, "mean coordination number": {"bar": "missed, with an error in a change of 13% (15% among films), against a bar of 10% and 69% for predicting no change", "least_change_taken_as_resolved": "17%"}}, "failed": {"refractive index": "an error in a change of 76%, against a bar of 3.5% and 18% for predicting no change"}}, "atoms_in_the_cell": {"H": 40, "N": 18, "Si": 71}, "density_g_per_cm3": 1.885, "youngs_modulus_gpa": 60.005, "mean_coordination": 3.775, "mean_bond_length_angstrom": 2.168, "formation_energy_ev_per_atom": -0.097, "pressure_gpa": -0.439, "static_dielectric_constant": 8.8, "refractive_index": 2.966, "bulk_modulus_gpa": 37.172, "shear_modulus_gpa": 24.373, "electronic_dielectric_constant": 7.013, "hse06_gap_between_levels_at_gamma_ev": 1.147, "failures": [], "structure_from_the_learned_potential": {"cubic_cell_side_angstrom": 12.629, "positions_angstrom": {"H": [[2.001, 9.637, 12.148], [11.667, 9.28, 3.858], [11.516, 1.829, 12.469], [5.086, 8.328, 0.163], [12.511, 9.409, 1.21], [5.464, 7.873, 7.502], [1.769, 6.577, 9.239], [0.064, 5.892, 5.675], [3.136, 7.947, 4.665], [11.209, 2.698, 9.998], [1.274, 6.039, 2.608], [5.638, 8.59, 5.67], [1.036, 10.337, 9.539], [4.551, 7.951, 2.041], [12.428, 11.005, 8.178], [5.146, 9.661, 10.849], [4.864, 10.04, 8.077], [0.626, 5.612, 12.296], [10.019, 7.449, 3.15], [5.848, 3.659, 5.737], [4.242, 11.737, 9.569], [12.068, 5.339, 3.393], [7.597, 7.427, 3.191], [10.591, 7.825, 7.04], [9.006, 4.192, 2.365], [10.052, 7.292, 9.504], [3.724, 8.013, 9.13], [12.158, 7.19, 0.39], [11.089, 0.157, 6.449], [4.208, 0.892, 10.184], [1.736, 8.007, 12.002], [2.478, 12.172, 4.428], [12.261, 9.834, 7.032], [2.148, 12.133, 10.747], [3.143, 7.447, 6.846], [4.637, 10.231, 5.901], [2.009, 5.199, 5.845], [0.67, 7.783, 7.52], [1.212, 0.347, 7.094], [12.278, 11.454, 4.684]], "N": [[6.851, 11.28, 9.172], [8.452, 8.222, 5.581], [9.264, 11.818, 7.942], [9.965, 10.628, 5.441], [5.177, 12.43, 7.121], [7.259, 10.561, 6.461], [7.342, 5.676, 5.065], [9.925, 4.605, 2.212], [11.765, 10.514, 7.592], [1.728, 8.893, 11.516], [8.431, 3.33, 6.336], [4.394, 5.615, 4.936], [8.671, 9.017, 8.292], [4.485, 7.085, 2.565], [8.745, 6.029, 7.392], [5.755, 8.037, 4.832], [10.237, 5.172, 5.207], [7.715, 10.302, 3.738]], "Si": [[6.407, 11.523, 3.715], [11.154, 10.645, 4.139], [6.006, 9.133, 11.943], [3.202, 2.316, 5.679], [11.684, 5.445, 8.682], [0.541, 1.435, 2.816], [1.293, 1.839, 7.089], [3.463, 3.733, 9.875], [8.486, 10.141, 2.191], [8.376, 9.944, 5.275], [2.962, 4.587, 4.888], [5.234, 5.245, 12.377], [4.161, 7.315, 7.9], [0.494, 7.286, 8.915], [2.152, 4.833, 2.618], [12.353, 3.668, 10.096], [9.112, 7.743, 7.112], [7.581, 7.645, 11.152], [1.589, 2.444, 9.374], [5.726, 11.251, 5.912], [1.587, 0.828, 11.13], [10.857, 4.542, 3.658], [2.844, 1.804, 0.291], [7.993, 10.609, 8.029], [5.222, 11.387, 8.546], [4.112, 0.677, 1.982], [7.316, 7.353, 4.628], [10.407, 11.666, 2.137], [11.502, 8.505, 0.59], [9.63, 8.135, 1.888], [4.362, 7.23, 4.269], [7.495, 0.986, 3.923], [9.529, 1.11, 2.805], [7.221, 4.981, 0.859], [11.681, 4.991, 6.284], [4.442, 3.133, 11.903], [8.711, 6.683, 0.357], [6.139, 1.878, 2.204], [7.669, 4.074, 10.003], [2.634, 0.915, 3.851], [9.73, 2.851, 7.508], [9.41, 4.963, 8.651], [7.51, 1.836, 6.11], [0.227, 12.059, 1.613], [11.31, 2.264, 3.973], [8.608, 0.833, 8.065], [5.448, 1.683, 10.388], [4.922, 11.076, 1.974], [11.815, 2.639, 6.266], [1.202, 3.127, 1.339], [9.277, 8.513, 9.868], [10.554, 11.467, 6.845], [5.739, 3.096, 8.556], [7.314, 0.2, 9.952], [0.508, 9.192, 10.331], [5.898, 4.131, 2.549], [4.718, 5.239, 8.717], [12.471, 4.346, 12.39], [10.951, 9.573, 11.199], [8.221, 12.37, 12.067], [10.211, 4.821, 0.482], [8.659, 5.021, 5.943], [6.229, 5.882, 10.386], [5.257, 1.542, 6.765], [10.436, 11.612, 12.217], [5.91, 4.762, 4.758], [4.181, 5.578, 1.774], [12.184, 0.503, 12.263], [8.121, 1.591, 0.857], [6.861, 10.846, 0.613], [8.507, 3.486, 12.191]]}}, "structure_relaxed_by_dft": {"cubic_cell_side_angstrom": 12.629, "positions_angstrom": {"H": [[2.018, 9.679, 12.117], [11.662, 9.26, 3.879], [11.555, 1.867, 12.492], [5.174, 8.244, 0.195], [12.528, 9.364, 1.164], [5.515, 7.881, 7.587], [1.756, 6.564, 9.299], [0.072, 5.933, 5.672], [3.093, 7.869, 4.705], [11.287, 2.638, 9.998], [1.264, 6.064, 2.677], [5.635, 8.518, 5.745], [1.031, 10.329, 9.52], [4.672, 7.913, 2.067], [12.425, 10.935, 8.163], [5.136, 9.586, 10.876], [4.862, 10.028, 8.116], [0.661, 5.637, 12.272], [9.982, 7.471, 3.128], [5.898, 3.589, 5.668], [4.227, 11.724, 9.648], [12.077, 5.321, 3.348], [7.564, 7.446, 3.163], [10.597, 7.838, 7.035], [9.028, 4.131, 2.315], [10.128, 7.349, 9.512], [3.73, 8.011, 9.192], [12.1, 7.181, 0.292], [11.085, 0.154, 6.437], [4.195, 0.93, 10.135], [1.71, 8.053, 12.045], [2.466, 12.173, 4.421], [12.152, 9.734, 7.054], [2.182, 12.109, 10.809], [3.188, 7.578, 6.852], [4.616, 10.204, 5.968], [2.023, 5.21, 5.9], [0.669, 7.778, 7.561], [1.219, 0.286, 7.073], [12.244, 11.477, 4.648]], "N": [[6.837, 11.32, 9.172], [8.438, 8.228, 5.563], [9.243, 11.827, 7.93], [9.938, 10.635, 5.433], [5.151, 12.406, 7.154], [7.239, 10.564, 6.463], [7.346, 5.671, 5.04], [9.924, 4.606, 2.186], [11.73, 10.49, 7.578], [1.719, 8.917, 11.516], [8.439, 3.329, 6.327], [4.41, 5.58, 4.963], [8.672, 9.034, 8.276], [4.523, 7.057, 2.597], [8.754, 6.037, 7.374], [5.737, 8.021, 4.868], [10.248, 5.166, 5.186], [7.676, 10.309, 3.735]], "Si": [[6.368, 11.552, 3.737], [11.132, 10.626, 4.137], [6.033, 9.111, 11.967], [3.203, 2.295, 5.682], [11.689, 5.412, 8.673], [0.52, 1.44, 2.791], [1.298, 1.781, 7.083], [3.52, 3.68, 9.856], [8.44, 10.152, 2.18], [8.35, 9.95, 5.271], [2.959, 4.575, 4.932], [5.231, 5.264, 12.378], [4.169, 7.36, 7.932], [0.48, 7.272, 8.953], [2.134, 4.85, 2.665], [12.393, 3.653, 10.094], [9.115, 7.753, 7.086], [7.601, 7.648, 11.115], [1.624, 2.389, 9.365], [5.694, 11.228, 5.932], [1.632, 0.82, 11.159], [10.865, 4.527, 3.628], [2.877, 1.849, 0.312], [7.969, 10.623, 8.027], [5.186, 11.383, 8.594], [4.124, 0.7, 1.993], [7.302, 7.356, 4.609], [10.375, 11.644, 2.134], [11.477, 8.501, 0.559], [9.601, 8.159, 1.864], [4.35, 7.209, 4.298], [7.493, 0.984, 3.924], [9.524, 1.091, 2.794], [7.222, 5.012, 0.849], [11.7, 5.009, 6.261], [4.497, 3.131, 11.921], [8.718, 6.689, 0.328], [6.141, 1.892, 2.224], [7.665, 4.123, 10.008], [2.623, 0.917, 3.842], [9.755, 2.854, 7.486], [9.411, 4.972, 8.636], [7.504, 1.833, 6.084], [0.194, 12.015, 1.601], [11.301, 2.254, 3.977], [8.612, 0.846, 8.026], [5.432, 1.739, 10.324], [4.862, 11.086, 1.995], [11.847, 2.655, 6.257], [1.212, 3.155, 1.349], [9.296, 8.541, 9.849], [10.539, 11.466, 6.841], [5.806, 3.182, 8.448], [7.318, 0.244, 9.93], [0.495, 9.203, 10.334], [5.899, 4.144, 2.52], [4.692, 5.264, 8.716], [12.498, 4.369, 12.389], [10.943, 9.62, 11.19], [8.181, 12.391, 12.077], [10.221, 4.833, 0.45], [8.666, 5.023, 5.921], [6.202, 5.907, 10.381], [5.267, 1.512, 6.766], [10.434, 11.669, 12.214], [5.924, 4.741, 4.73], [4.161, 5.562, 1.796], [12.205, 0.536, 12.255], [8.127, 1.613, 0.869], [6.805, 10.877, 0.614], [8.487, 3.496, 12.188]]}}, "run_times": ["melt and quenches on learned NEPs in LAMMPS, and an anneal on PET-MAD-S 1.6, 6 runs (129 atoms): 6,874 to 8,551 s each on 4 vCPUs (AMD EPYC).", "r²SCAN+rVV10 relaxation in VASP, 6 runs (129 atoms): 589 to 2,781 s each on 16 vCPUs (AMD EPYC, Intel Xeon).", "r²SCAN response to a field in VASP, 4 runs (129 atoms): 1,698 to 3,435 s each on 16 vCPUs (AMD EPYC).", "r²SCAN+rVV10 force constants in VASP, 4 runs (129 atoms): 968 to 1,192 s each on 16 vCPUs (AMD EPYC).", "r²SCAN+rVV10 elastic constants in VASP, 6 runs (129 atoms): 919 to 3,830 s each on 16 vCPUs (AMD EPYC, Intel Xeon).", "HSE06 levels in VASP, 4 runs (129 atoms): 145 to 189 s each on 16 vCPUs (AMD EPYC).", "r²SCAN optical spectrum in VASP, 4 runs (129 atoms): 879 to 1,558 s each on 16 vCPUs (AMD EPYC, Intel Xeon)."]}